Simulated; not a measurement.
{"formula": "CuCrAsO6", "space_group": "P4_2nm", "property": "effective masses", "method": {"name": "r²SCAN+U without spin–orbit coupling or phonons, as the bare bands' conductivity masses, averaged over each edge's carriers at 300 K", "program": "The DFT code and BoltzTraP2 26.3.1"}, "notes": ["A carrier's mass is the harmonic mean over directions.", "The distance to the next band is the least at one k-point, among the states within 0.1 eV of the edge.", "A density-of-states mass is that of one band with both spins which would hold as many carriers.", "The moments are held in their order, which a real crystal may have lost at 300 K. Another order, even of nearly the same energy, can halve or double a heavy mass.", "These masses can depend strongly on the U, and with the same U two codes differed by a quarter in one of our tests. Real carriers in such a crystal may hop as small polarons, which are left out.", "Coordinates of k are in the reciprocal axes of the conventional cell.", "The remaining notes are on the crystal's structure and ground state.", "r²SCAN binds monovalent Cu in oxides too weakly against divalent Cu and the metal, by about 0.1 eV for each Cu atom in our test against measurement. So it makes Cu₂O unstable against CuO and Cu, though the real one is stable.", "r²SCAN+U can choose the wrong magnetic order, or give one to a crystal that really has none."], "caution": "Some of these results are doubtful; see the notes after them.", "values": {"electron_mass_mₑ": 1.2, "electron_masses_by_direction_mₑ": {"in the ab plane": 0.91, "along c": 3.9}, "electron_density_of_states_mass_mₑ": 1.9, "effective_density_of_conduction_states_at_300_K_per_cm3": 6.5e+19, "conduction_bottom_at": "A", "distance_to_the_next_conduction_band_of_its_spin_eV": 0.0, "distance_to_the_conduction_bottom_of_the_other_spin_eV": 2.05, "hole_mass_mₑ": 3.2, "hole_masses_by_direction_mₑ": {"in the ab plane": 2.7, "along c": 5.1}, "hole_density_of_states_mass_mₑ": 5.8, "effective_density_of_valence_states_at_300_K_per_cm3": 3.5e+20, "valence_top_at": "near k = (0.26, 0, 0)", "distance_to_the_next_valence_band_of_its_spin_eV": 0.0, "distance_to_the_valence_top_of_the_other_spin_eV": 0.42}, "structure": {"cell": {"a": 4.4, "c": 8.709}, "sites": [["Cu", "2a", 0, 0, 0], ["Cr", "2a", 0, 0, 0.3314], ["As", "2a", 0, 0, 0.6649], ["O", "4c", 0.1879, 0.1879, 0.5039], ["O", "4c", 0.1968, 0.1968, 0.8232], ["O", "4c", 0.2065, 0.2065, 0.1705]], "relaxed_in": "r²SCAN+U (U = 1 eV on Cr)", "starting_structure": "a calculated one from the Alexandria database"}, "ground_state": {"method": "r²SCAN+U", "program": "dft", "energy_above_hull_meV_per_atom": 51, "magnetic_order": "ferrimagnetic"}, "notes_on_the_results": {"notes": ["HSE06 puts the conduction bottom near k = (0.22, 0.22, 0), so the electrons' masses may differ from these.", "HSE06 puts the valence top at Γ, so the holes' masses may differ from these.", "The gap of these bands, 0.24 eV, is well under HSE06's, 1.49, but HSE06 can overstate the gaps of such compounds, so either may be the nearer.", "The real crystal may be a metal, without these band edges.", "The remaining notes are on the crystal's structure and ground state.", "The crystal has moments on Cu, which has no U, and in our tests on such compounds so narrow a gap in r²SCAN+U was typically a seventh of HSE06's."], "on_the_method": {"known_error": "We have no test on magnets or on bands as narrow as its holes', whose masses depend strongly on the functional and the U, and whose real carriers often hop as small polarons."}}, "run_times": {"this_property": ["r²SCAN+U single point with band energies, 7 runs (18 atoms, 288 k-points, spin-polarised): from 14 s (bands at 2 k-points) to 71 s (bands at 320 k-points) on 16 vCPUs (AMD EPYC), summing to 5.2 min.", "BoltzTraP2, band interpolation and Boltzmann transport (18 atoms, 10 bands, 525 irreducible k-points): 22 s on 4 vCPUs (AMD EPYC).", "Together these used 84 vCPU-minutes."]}}